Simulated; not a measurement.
{"formula": "Gd2BiO2", "space_group": "I4/mmm", "property": "relaxed structure and formation energy", "method": {"name": "r²SCAN", "program": "dft", "known_error": "On oxides and halides in our tests, it missed measured formation enthalpies by 0.07 eV per atom and volumes by 1% on average. Its competing phases and elements may have used any of our builds. Put on one zero, their energies agreed within 0.13 meV per atom in nine of ten, but about one magnetic run in fifty ended in another state."}, "notes": ["A learned potential took the relaxation's first steps, and DFT finished it. No distortion of lower symmetry was looked for, except any that an order of spins or orbitals brings, so the crystal may be unstable against one.", "The values with spin–orbit coupling rest on a further run, with no atom moved and the spins started along c. All the others leave it out.", "The hull is built from a list of measured and predicted phases of these elements, in the same method. Most of those were relaxed by a learned potential and then loosely by DFT, which in a few left the potential's cell as it was.", "Without spin–orbit coupling, which lowers free atoms of Tl, Pb, Bi and Po, the cohesive energy is too high.", "The states at the Fermi level are averaged over about 0.1 eV.", "The formation energy is relative to ferromagnetic hcp Gd, rhombohedral Bi and O₂ molecules.", "Our list of phases has no other structure of this formula, so none was compared.", "Without a U, r²SCAN can turn an insulating oxide or halide with moments into a metal.", "r²SCAN can choose the wrong magnetic order in a metal."], "values": {"formation_energy_eV_per_atom": -2.865, "energy_above_hull_meV_per_atom": 0, "cohesive_energy_eV_per_atom": 6.07, "band_gap_eV": 0.0, "states_at_fermi_level_per_eV_per_atom": 0.13, "unenhanced_sommerfeld_coefficient_mJ_per_K2_per_mol_of_atoms": 0.3, "density_g_per_cm3": 8.85, "volume_Å3_per_atom": 20.84, "magnetic_order": "antiferromagnetic", "kind_of_order_is_decided_in_this_method": true, "net_moment_μB_per_formula_unit": 0.0, "formation_energy_with_spin_orbit_eV_per_atom": -2.866, "band_gap_with_spin_orbit_eV": 0.0, "states_at_fermi_level_with_spin_orbit_per_eV_per_atom": 0.14, "dimensions_of_bonding": 3, "is_polar": false, "nearest_neighbours_Å": {"Gd–O": 2.26, "Gd–Bi": 3.58}, "neighbours": {"Gd": "4 O at 2.26 Å, 4 Bi at 3.58 Å and 4 Gd at 3.58 Å", "Bi": "8 Gd at 3.58 Å", "O": "4 Gd at 2.26 Å"}, "shortest_distances_of_other_pairs_Å": {"Bi–Bi": 3.91}, "lowest_mixture_of_other_formulas": [{"formula": "Gd2O3", "space_group": "Ia-3", "share_of_atoms": 0.667, "formation_energy_eV_per_atom": -3.722, "structure_is_from": "the Materials Project"}, {"formula": "GdBi", "space_group": "Fm-3m", "share_of_atoms": 0.267, "formation_energy_eV_per_atom": -1.09, "structure_is_from": "the Materials Project"}, {"formula": "Bi", "share_of_atoms": 0.067}], "energy_above_that_mixture_meV_per_atom": -93}, "structure": {"cell": {"a": 3.908, "c": 13.643}, "sites": [["Gd", "4e", 0, 0, 0.3335], ["Bi", "2a", 0, 0, 0], ["O", "4d", 0, 0.5, 0.25]], "relaxed_in": "r²SCAN", "before_relaxation": {"source": "a calculated one from the Materials Project", "space_group": "I4/mmm", "cell": {"a": 3.912, "c": 13.63}, "sites": [["Gd", "4e", 0, 0, 0.3336], ["Bi", "2a", 0, 0, 0], ["O", "4d", 0, 0.5, 0.25]]}}, "measured": ["The measured magnetic order is antiferromagnetic, from a kink in the magnetisation, on a powder (quoted by Shibata et al., arXiv:1705.09774, 2017).", "A real order can be non-collinear, or repeat over a longer distance than any of the few arrangements that are calculated."], "notes_on_the_results": {"notes": ["Through its 4 O, Gd shares edges with 4 Gd, and corners with 4 Gd (Gd–O–Gd 120°). That count leaves out Bi.", "The relaxed crystal is itself among the listed phases, one from the Materials Project, and the Materials Project or the COD lists a sample in its space group."]}, "run_times": {"relaxation_and_ground_state": ["r²SCAN single point, 13 runs (spin-polarised): from 4 s (5 atoms, 100 k-points) to 32 s (10 atoms, 288 k-points, light settings) on 4 vCPUs, summing to 2.7 min.", "r²SCAN single point (10 atoms, 512 k-points, spin-polarised): 8 s on 16 vCPUs (AMD EPYC 9R05).", "r²SCAN relaxation (5 atoms, 400 k-points, spin-polarised, 6 steps): 12 s on 4 vCPUs (AMD EPYC).", "r²SCAN single point with band energies (10 atoms, 512 k-points, bands at 186 k-points, spin-polarised): 4 s on one H100 GPU.", "r²SCAN single point with density of states (10 atoms, 162 k-points, 1,296-point k-mesh for the density of states, spin-polarised): 39 s on 4 vCPUs (Intel Xeon 6975P-C).", "r²SCAN+SOC single point with density of states (10 atoms, 162 k-points, 1,296-point k-mesh for the density of states): 6.5 min on 16 vCPUs (Intel Xeon).", "Together these used 2.0 vCPU-hours and 4 s of an H100."]}}